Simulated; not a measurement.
{"formula": "AgMgAsO4", "space_group": "I-4", "property": "point defect", "of": {"defect": "Mg on Ag's site"}, "method": {"name": "r²SCAN supercell at one k-point, searched from several starting structures in PBEsol, corrected for its size, and set against HSE06's band edges", "program": "VASP 6.6.1, with our DFT code for the band edges and the permittivity, and pydefect 0.10.1 for the correction"}, "notes": ["Charges from +1 to −1 were calculated, in a supercell of 56 atoms whose images lie 10.5 Å apart. There, at one mean-value k-point, away from Γ, VASP relaxed nine defect structures with PBEsol, and then, with r²SCAN, the best at each charge that the defect held. A relaxation stops, often at its first step in the second functional, once it is predicted to gain under 4 meV more in the first or 8 meV in the second, and that gain is counted. One that runs out of steps may have up to 50 meV left. The size correction (after Kumagai and Oba) uses a static permittivity of 5.5 to 7.8 by axis.", "Only the nearest neighbours are listed, so longer bonds may be left out.", "The remaining notes are on the crystal's structure and ground state.", "r²SCAN puts Cu's and Ag's filled d levels too high, so such a compound's gap is typically 0.8 to 1.5 eV too narrow, and can close."], "caution": "Some of these results are doubtful; see the notes after them.", "structure": {"cell": {"a": 5.25, "c": 7.857}, "sites": [["Ag", "2a", 0, 0, 0], ["Mg", "2b", 0, 0, 0.5], ["As", "2c", 0, 0.5, 0.25], ["O", "8g", 0.1494, 0.2806, 0.3713]], "relaxed_in": "r²SCAN", "starting_structure": "a calculated one from the Alexandria database"}, "values": {"stable_charges": null, "transition_levels": null, "formation_energy_with_fermi_level_at_valence_band_top_eV": null, "formation_energy_with_fermi_level_in_mid_gap_eV": null}, "ground_state": {"method": "r²SCAN", "program": "our DFT code", "energy_above_hull_meV_per_atom": 55, "magnetic_order": "none"}, "notes_on_the_results": {"notes": ["The band edges are HSE06's, by our DFT code, 3.5 eV apart. Aligned by the mean electrostatic potential, HSE06's valence-band top lies 0.94 eV below r²SCAN's, and its conduction-band bottom 0.45 eV above r²SCAN's, whose gap is 2.12 eV with the supercell's settings. Unless it is said below, a deep level stays put while those edges move, so its depth changes by that edge's shift.", "The defect's levels aren't settled, since at a charge of −1 the whole cell rearranged. Started from the same rearrangement, the perfect supercell gains nothing that matters in PBEsol, so the rearrangement is the defect's own, and reaches too far for this cell.", "The study goes on without counting those runs of the defect, so none of the numbers below is settled. That leaves no calculated state at a charge of −1, though one there may be stable. It may lie far lower, so any formation energy below may be far too high, and any charge beyond those that were calculated is a guess. As the Fermi level rises through the gap, the defect's charge goes from +1 to 0. (+1/0) lies 3.00 eV above the valence-band top and 0.51 eV below the conduction-band bottom: its electron traps itself on and around one As (one with 4 O neighbours). That comes from the closed shell's own orbital, counted from the band edge, which avoids the self-interaction that spreads such a carrier. This level moves with that edge, so HSE06's shift is no part of its depth. In our tests an electron that spreads this far over its neighbours came out up to 1 eV deeper than in HSE06, where that charge often wasn't stable.", "At a charge of +1, it has 4 O at 2.11 Å, where Ag had 4 O at 2.40 Å. At a charge of 0 the defect has the trapped electron. 25% of its orbital is on one As, with 51% in all on three O nearby. The As's 4 bonds to O, of 1.69 to 1.74 Å, lengthen by between 0.05 and 0.15 Å. The As moves 0.24 Å relative to those neighbours.", "Formation energy, not settled: 1.40 eV with the Fermi level in mid-gap (−0.36 eV at the valence-band top and 2.64 eV at the conduction-band bottom), with chemical potentials, counted from the elements at 0 K, of −5.69 eV for Mg and 0.00 eV for Ag, in equilibrium with elemental Ag, solid AgMg₄(AsO₄)₃ (structure by analogy), solid Ag₃AsO₄ (structure by analogy) and solid MgAs₂O₆ (structure by analogy). By these energies the crystal can't form from O₂ at 1000 K and 1 bar (−1.10 eV for O), so, of the growths that its competing phases allow, the one that needs the least of that gas is taken, whether or not it is the best. Where the energy is below zero, the defect would form until it had moved the Fermi level. These energies put the crystal 55 meV per atom above its competing phases of other formulas, so it is taken as level with them, which narrows the chemical potentials' range or fixes them.", "At a charge of 0 the defect can capture a hole from the valence-band top, which frees 3.00 eV. Its luminescence isn't settled, since its levels aren't, so these numbers are only for information. The atoms then move, by 5.9 amu^½ Å in mass-weighted distance, and give 1.92 eV to phonons, so the emission peaks at 1.08 eV. Of that relaxation, 0.40 eV is the correction for the cell's size, mostly for the ions' polarisation beyond it. The motion and its forces are only those within the cell. By the forces that set off that motion, the phonons' mean energy is 53 meV, and so the Huang–Rhys factor is 36. That makes the band 0.75 eV wide at half its height in the cold, and 0.86 eV at 300 K. The two states' parabolas cross 0.15 eV up, which is the classical barrier to capture without light. Any error in HSE06's gap passes into these energies.", "At a charge of −1 at least one starting structure didn't settle, or rearranged the whole cell, and is left out. At a charge of −1 the extra electrons spread widely from each of the search's usual starting structures that settled in PBEsol, whose conduction band lies too low. So three distorted starting structures were relaxed again at a k-point where that band lies 0.73 eV higher. The lowest structure that kept those electrons localised is the best at that charge back at the usual k-point, but its distortion reaches too far for this cell. A DX centre isn't ruled out.", "These further numbers aren't settled. A state at a charge of −1 isn't counted, since the whole cell rearranged. If it is counted, then by r²SCAN's own states, at +1 and −1, without the trapped one, (+1/−1) lies 0.21 eV below the conduction-band bottom."], "on_the_method": {"known_error": "This sort of defect wasn't checked systematically, but donors' levels deeper than 0.1 eV were 0.4 eV from measured ones on average, and anion vacancies' 0.6 eV; formation energies were 0.5 eV off for Schottky and Frenkel pairs, nearly all in halides, and a like calculation of neutral oxygen vacancies was 0.8 eV off."}}, "run_times": {"this_property": ["Our DFT code, r²SCAN single point (7 atoms, 72 k-points): 6 s on 4 vCPUs (AMD EPYC).", "Our DFT code, HSE06 single point with band energies (7 atoms, 5×5×5 k-mesh, bands at 1 k-point): 24 s on 16 vCPUs (AMD EPYC).", "Our DFT code, r²SCAN single point with band energies (7 atoms, 6×6×6 k-mesh, bands at 4 k-points): 8 s on 4 vCPUs (AMD EPYC).", "Our DFT code, r²SCAN DFPT Γ-point phonons, permittivity and Born charges with their ground state (7 atoms, 5×5×5 k-mesh, further k-points of its own for the field's response): 15 s on 16 vCPUs (AMD EPYC).", "pydefect, finite-size charge corrections, 13 runs: 2 s each on 4 vCPUs (AMD EPYC), summing to 26 s.", "Its runs, timed or not, include those on the perfect crystal, and any on an element, but not those behind its hull of competing phases."]}}